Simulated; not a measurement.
{"formula": "YTi2In4", "space_group": "I4/mmm", "property": "relaxed structure and formation energy", "method": {"name": "r²SCAN", "program": "dft", "known_error": "On alloys and other crystals with few anions or none in our tests, it missed measured formation enthalpies by 0.05 eV per atom and volumes by 1.5% on average. Its competing phases and elements may have used any of our builds. Put on one zero, their energies agreed within 0.13 meV per atom in nine of ten, but about one magnetic run in fifty ended in another state."}, "notes": ["A learned potential took the relaxation's first steps, and DFT finished it. No distortion of lower symmetry was looked for, except any that an order of spins or orbitals brings, so the crystal may be unstable against one.", "The hull is built from a list of measured and predicted phases of these elements, in the same method. Most of those were relaxed by a learned potential and then loosely by DFT, which in a few left the potential's cell as it was.", "In our tests the cohesive energies of 22 transition metals missed by 0.4 eV per atom on average, and a compound carries its elements' errors in proportion.", "The states at the Fermi level are averaged over about 0.1 eV.", "The formation energy is relative to hcp Y (ferromagnetic in r²SCAN, unlike the real metal; the moments lower that metal by about 40 meV per Y atom), ω-Ti (lower in r²SCAN than its usual form) and tetragonal In.", "Our list of phases has no other structure of this formula, so none was compared.", "r²SCAN can give a metal moments that are too large, or that the real one lacks, and can choose the wrong order."], "values": {"formation_energy_eV_per_atom": -0.392, "energy_above_hull_meV_per_atom": 11, "cohesive_energy_eV_per_atom": 3.69, "band_gap_eV": 0.0, "states_at_fermi_level_per_eV_per_atom": 0.53, "unenhanced_sommerfeld_coefficient_mJ_per_K2_per_mol_of_atoms": 1.26, "density_g_per_cm3": 6.96, "volume_Å3_per_atom": 21.96, "magnetic_order": "antiferromagnetic", "kind_of_order_is_decided_in_this_method": true, "net_moment_μB_per_formula_unit": 0.0, "dimensions_of_bonding": 3, "is_polar": false, "nearest_neighbours_Å": {"Ti–Ti": 2.91, "In–In": 2.92, "Y–In": 3.07}, "neighbours": {"Y": "12 In (4 at 3.07 and 8 at 3.57 Å)", "Ti": "2 Ti at 2.91 Å and 8 In at 3.00 Å", "In": "4 In (2 at 2.92 and 2 at 3.08 Å), 4 Ti at 3.00 Å and 3 Y (1 at 3.07 and 2 at 3.57 Å)"}, "shortest_distances_of_other_pairs_Å": {"Y–Ti": 3.91}, "lowest_mixture_of_other_formulas": [{"formula": "TiIn", "space_group": "P4/mmm", "share_of_atoms": 0.571, "formation_energy_eV_per_atom": -0.263, "structure_is_from": "the Materials Project"}, {"formula": "Y3In5", "space_group": "Pnma", "share_of_atoms": 0.286, "formation_energy_eV_per_atom": -0.621, "structure_is_from": "the Materials Project"}, {"formula": "YIn3", "space_group": "Pm-3m", "share_of_atoms": 0.143, "formation_energy_eV_per_atom": -0.528, "structure_is_from": "the Materials Project"}], "energy_above_that_mixture_meV_per_atom": 11}, "structure": {"cell": {"a": 7.263, "c": 5.829}, "sites": [["Y", "2a", 0, 0, 0], ["Ti", "4d", 0, 0.5, 0.25], ["In", "8h", 0.2991, 0.2991, 0]], "relaxed_in": "r²SCAN", "before_relaxation": {"source": "a calculated one from the Alexandria database", "space_group": "I4/mmm", "cell": {"a": 7.315, "c": 5.776}, "sites": [["Y", "2a", 0, 0, 0], ["Ti", "4d", 0, 0.5, 0.25], ["In", "8h", 0.2977, 0.2977, 0]]}}, "notes_on_the_results": {"notes": ["The relaxed crystal is itself among the listed phases, one built by analogy."]}, "run_times": {"relaxation_and_ground_state": ["The learned potential PET-MAD, first guess at the structure, which DFT may not use (7 atoms): 9 s on 4 vCPUs (AMD EPYC).", "r²SCAN single point, 12 runs: from 7 s (7 atoms, 7×7×7 k-mesh, light settings) to 45 s (7 atoms, 9×9×9 k-mesh, spin-polarised) on 4 vCPUs (AMD EPYC), summing to 3.9 min.", "r²SCAN single point, 8 runs (spin-polarised): from 10 s (14 atoms, 160 k-points, light settings) to 35 s (28 atoms, 96 k-points, light settings) on 16 vCPUs, summing to 3.1 min.", "r²SCAN relaxation, 3 runs (7 atoms, spin-polarised): from 10 s (256 k-points, 5 steps) to 18 s (9×9×9 k-mesh, 3 steps) on 16 vCPUs (AMD EPYC), summing to 41 s.", "r²SCAN single point with band energies (14 atoms, 320 k-points, bands at 98 k-points, spin-polarised): 37 s on 16 vCPUs (AMD EPYC).", "Together these used 87 vCPU-minutes."]}}